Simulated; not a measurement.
{"formula": "CaCuSeF", "space_group": "P4/nmm", "property": "band gap", "method": {"name": "HSE06, without phonons or spin–orbit coupling, but for the values that name the coupling", "program": "dft", "known_error": "In our tests on 80 compounds of Cu or Ag, HSE06 missed the measured gap by 0.35 eV on average, and was usually too narrow."}, "structure": {"origin_choice": 2, "cell": {"a": 3.885, "c": 8.649}, "sites": [["Ca", "2c", 0.25, 0.25, 0.3487], ["Cu", "2a", 0.75, 0.25, 0], ["Se", "2c", 0.25, 0.25, 0.8177], ["F", "2b", 0.75, 0.25, 0.5]], "relaxed_in": "r²SCAN", "starting_structure": "a calculated one, made by putting other elements into a structure from the Materials Project or the Crystallography Open Database and relaxing it with the learned potential PET-OMat"}, "values": {"band_gap_eV": 2.52, "gap_type": "direct", "valence_top_at": "Γ", "conduction_bottom_at": "Γ", "least_direct_gap_eV": 2.52, "band_gap_with_spin_orbit_eV": 2.47}, "ground_state": {"method": "r²SCAN", "program": "dft", "energy_above_hull_meV_per_atom": 11, "band_gap_eV": 1.82, "magnetic_order": "none"}, "notes_on_the_results": {"notes": ["The gap with spin–orbit coupling is HSE06's, less the 0.05 eV that the coupling takes from the gap in r²SCAN on this structure."]}, "run_times": {"this_property": ["HSE06 single point (8 atoms, 72 k-points): 16 s on 16 vCPUs (Intel Xeon).", "r²SCAN+SOC single point with band energies (8 atoms, 72 k-points, with a search for the band edges): 69 s on 16 vCPUs (AMD EPYC).", "Together these used 23 vCPU-minutes.", "Of these, the runs added for a study of the band edges with spin–orbit coupling used 18 vCPU-minutes."]}}